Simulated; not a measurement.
{"formula": "Cs3LiU2Te6", "space_group": "C2/m", "property": "orbital make-up of the electronic states", "method": {"name": "r²SCAN+rVV10, with Löwdin's projections of the states", "program": "our DFT code", "known_error": "In our tests on 61 crystals, our DFT code and VASP agreed within 0.05 eV on a centre and 1 point on a share nine times in ten, but another choice of orbitals often changes a share by 10 to 60% of itself, and typically moves a centre by 0.1 eV, or by 0.3 for an early metal's d and 0.7 for a metal's p."}, "notes": ["Our DFT code projects the states on free atoms' orbitals, made orthogonal by Löwdin's method, and our own script averages over energy, so counts and shares are approximate.", "A shell's centre is the mean energy of the middle 80% of its filled states, over all its element's atoms, and its marks are the means around their 10% and 90% points. Its count includes its share of the bonds, so a formally empty shell has one too.", "Energies are from the Fermi level, and states are counted down to −12 eV, or −17 for Cs 5p, U 6d, Te 5s and Te 5p. A shell may have gaps between its marks, so its centre is a mean and needn't be a level. Weight in a distant band can pull a mark far out, and the centre too.", "In reality the 5f states of U are much changed by spin–orbit coupling and by correlation, which are left out, so their figures are only a rough guide.", "Densities of states are of both spins, and are converged to about 5%, except beside narrow peaks and in dips. Those at the Fermi level are averaged over about 0.1 eV, so beside a steep edge they take in its tail.", "The empty d shell of Cs isn't projected on, though those of Ca, Sr and Ba are. So the other atoms' figures take in part of that weight, and can read up to about a fifth higher than they would beside one of those three.", "The rest of the states lies in shells that aren't named, such as most elements' outer s, or in no orbital, as between the atoms. Most metals' empty p shells aren't projected on, so their neighbours' counts and shares take in part of that weight.", "The d shell of U is wide enough to take in part of the neighbours' states, so its weight in the filled states and at the Fermi level can be too high.", "These states are calculated without spin–orbit coupling, which would split Cs 5p and Te 5p.", "The remaining notes are on the crystal's structure and ground state.", "A partly filled 5f shell has several states in r²SCAN, and a calculation can end in one that is up to 0.1 eV per atom above the lowest, with another gap and another ranking of the magnetic orders. In our tests, r²SCAN's volumes for metals with moments on uranium ran from 4% too small to 7% too large.", "DFT can miss strong correlation in the 5f bands of uranium, so the real states at the Fermi level may be quite different.", "r²SCAN+rVV10 can give a metal moments that are too large, or that the real one lacks, and can choose the wrong order."], "caution": "The crystal's structure or ground state is in some doubt; see the notes after the results.", "values": {"filled_shells": {"Cs 5p": {"electrons_per_atom": 6.0, "centre_eV": -9.26, "lower_mark_eV": -9.8, "upper_mark_eV": -9.0}, "U 6d": {"electrons_per_atom": 2.4, "centre_eV": null, "lower_mark_eV": null, "upper_mark_eV": -1.6}, "U 5f": {"electrons_per_atom": 2.9, "centre_eV": -0.83, "lower_mark_eV": -1.8, "upper_mark_eV": -0.2}, "Te 5s": {"electrons_per_atom": 1.7, "centre_eV": -10.57, "lower_mark_eV": -11.0, "upper_mark_eV": -9.3}, "Te 5p": {"electrons_per_atom": 4.7, "centre_eV": -2.04, "lower_mark_eV": -3.2, "upper_mark_eV": -1.1}}, "states_at_the_fermi_level_per_eV_per_atom": 0.21, "mean_states_per_eV_per_atom_in_ranges_from_the_fermi_level": {"−1.5 to 0 eV": 0.73, "−0.3 to 0 eV": 0.27, "0 to 0.3 eV": 0.21, "0 to 1.5 eV": 0.56}, "shares_at_the_fermi_level_percent": {"U 5f": 76, "Te 5p": 16, "U 6d": 5, "Te 5s": 1, "the rest": 2}, "states_at_the_fermi_level_per_eV_per_atom_of_its_element": {"U 6d": 0.06, "U 5f": 0.96, "Te 5s": 0.004, "Te 5p": 0.066}}, "structure": {"cell": {"a": 7.842, "b": 13.592, "c": 9.202, "beta": 106.29}, "sites": [["Cs", "2a", 0, 0, 0], ["Cs", "4g", 0, 0.341, 0], ["Li", "2d", 0, 0.5, 0.5], ["U", "4h", 0, 0.1671, 0.5], ["Te", "4i", 0.2202, 0, 0.6863], ["Te", "8j", 0.2361, 0.3271, 0.6921]], "relaxed_in": "r²SCAN+rVV10", "starting_structure": "a calculated one from the Alexandria database"}, "ground_state": {"method": "r²SCAN+rVV10", "program": "our DFT code", "energy_above_hull_meV_per_atom": 27, "magnetic_order": "ferromagnetic", "kind_of_order_is_decided_in_this_method": false}, "notes_on_the_results": {"notes": ["Part of U 6d lies far down, among the s bands, which pull its lower mark down to −10.5 eV, and can pull its centre too, which comes out at −3.35 eV, so neither is given as a value.", "Within 1.5 eV of the Fermi level the density of states, per eV and atom and averaged over about 0.1 eV, is highest (1.84) at the upper end of that range. Unaveraged, it is under 0.002, as in a gap or a very light band, from about −0.64 to −0.39 eV.", "The remaining notes are on the crystal's structure and ground state.", "The ground state's moments on uranium are the spins alone, without the orbital moments that spin–orbit coupling brings. The real moments on uranium, and their order, may be quite different, and in many such metals they vanish.", "The magnetic order is undecided, since the states that were compared may fill their orbitals differently.", "The gap depends on the magnetic order: on the k-points of the final runs in r²SCAN+rVV10, an order with opposed spins at +10.7 meV per U has a gap of about 0.4 eV, where the given order has none.", "Spin–orbit coupling takes the ground state's density of states at the Fermi level from 0.21 to 0.39 per eV per atom."]}, "run_times": {"this_property": ["Our DFT code, r²SCAN+rVV10 single point with density of states (12 atoms, 144 k-points, 800-point k-mesh for the density of states, spin-polarised): 5.3 min on 16 vCPUs (Intel Xeon)."]}}